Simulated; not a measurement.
{"formula": "CsBr", "space_group": "Pm-3m", "property": "the elastic constants, and the bulk, shear and Young's moduli, in HSE06+D3", "method": {"name": "small strains in HSE06, starting from the crystal as relaxed in HSE06+D3", "program": "dft", "run_in": "HSE06+D3", "as_run": ["The DFT code strained the relaxed crystal in HSE06+D3. Its stresses are corrected for a coarse k-mesh by runs of r²SCAN+rVV10."], "in_general": "The crystal is relaxed in HSE06, with D3 dispersion if its ground state is in HSE06+D3 or has layers, chains or molecules, and strained slightly along each independent direction, in its magnetic order. Each cell's atoms are relaxed on a coarse k-mesh, and r²SCAN's change of stress on a fine one corrects for that, except in magnetic, correlated or nearly gapless insulators. The moduli are Hill's means at 0 K. The DFT code relaxes the crystal and each strained cell's atoms, and gives the stresses. Our own scripts combine them and fit the constants."}, "notes": ["The DFT code strained the relaxed crystal in HSE06+D3. Its stresses are corrected for a coarse k-mesh by runs of r²SCAN+rVV10."], "structure": {"cell": {"a": 4.233}, "sites": [["Cs", "1a", 0, 0, 0], ["Br", "1b", 0.5, 0.5, 0.5]], "relaxed_in": "HSE06+D3", "starting_structure": "a measured one from the Crystallography Open Database"}, "values": {"bulk_modulus_in_HSE06+D3_in_GPa": 17, "shear_modulus_in_HSE06+D3_in_GPa": 11, "Young's_modulus_in_HSE06+D3_in_GPa": 27}, "notes_on_the_results": {"notes": ["Elastic constants in GPa (atoms relaxed under strains of about 1%): C₁₁ = 32.7, C₁₂ = 9.2, C₄₄ = 10.1.", "A polycrystal, by Hill's mean: bulk modulus 17.0 GPa, shear modulus 10.8 GPa, Young's modulus 26.7 GPa, Poisson's ratio 0.24.", "Held at the hybrid's lattice and not its own, and with its atoms relaxed, r²SCAN+rVV10 gives a bulk modulus of 20.0 GPa and a shear modulus of 12.0 GPa."]}, "run_times": {"this_calculation": ["r²SCAN+rVV10 relaxation in a fixed cell for the elastic constants, 3 runs (2 atoms, 256 k-points, 1 step): 3 to 5 s each on 4 vCPUs (Intel Xeon), summing to 13 s.", "HSE06+D3 relaxation in a fixed cell for the elastic constants, 2 runs (2 atoms, 54 k-points, 1 step): 5 to 11 s each on 16 vCPUs (Intel Xeon).", "r²SCAN+rVV10 single point for the elastic constants, 4 runs (2 atoms): from 2 s (54 k-points) to 2 s (256 k-points) on 4 vCPUs (Intel Xeon), summing to 8 s.", "Together these used 5.7 vCPU-minutes."]}}